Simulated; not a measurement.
{"formula": "C7H6BNO2", "space_group": "P2_1/c", "property": "Bader charges", "method": {"name": "r²SCAN+rVV10, with Bader's analysis of the density", "program": "our DFT code", "known_error": "In our tests on over 100 crystals, our DFT code's and VASP's mean charges of an element differed by 0.01 e in the median, and by about 0.3 e at most, in perchlorates, where our DFT code's match a calculation with all the electrons."}, "notes": ["Sites are numbered by element in the order of the structure's list, and are given only where an element's atoms differ by 0.05 e or more.", "A Bader charge is not an oxidation state: in a salt it's usually smaller, and in an alloy it also counts how the atoms share the space.", "Our own script averages the atoms' charges, and gives any maximum of the density on a bond between two like atoms of a non-metal or metalloid to those atoms.", "The remaining notes are on the crystal's structure and ground state.", "In a crystal of molecules, the gap in r²SCAN+rVV10 was typically 35 to 45% narrower than by G₀W₀ in our tests."], "structure": {"cell": {"a": 3.654, "b": 15.732, "c": 11.299, "beta": 91.46}, "sites": [["C", "4e", -0.0095, 0.2275, 0.1871], ["C", "4e", 0.0353, 0.5966, 0.8416], ["C", "4e", 0.1117, 0.1299, 0.7635], ["C", "4e", 0.1187, 0.2186, 0.7762], ["C", "4e", 0.1572, 0.7392, 0.9171], ["C", "4e", 0.171, 0.6508, 0.9308], ["C", "4e", 0.3202, 0.6152, 0.0367], ["H", "4e", 0.0062, 0.1592, 0.1981], ["H", "4e", 0.0508, 0.5286, 0.8555], ["H", "4e", 0.2329, 0.2456, 0.8573], ["H", "4e", 0.2615, 0.719, 0.4863], ["H", "4e", 0.4003, 0.5308, 0.2672], ["H", "4e", 0.4088, 0.0705, 0.037], ["B", "4e", 0.2724, 0.0722, 0.8657], ["O", "4e", 0.2964, 0.1066, 0.9753], ["O", "4e", 0.3915, 0.5096, 0.3484], ["N", "4e", 0.4387, 0.5856, 0.1233]], "relaxed_in": "r²SCAN+rVV10", "starting_structure": "a measured one from the Crystallography Open Database"}, "values": {"mean_charges_e": {"C": 0.04, "H": 0.27, "B": 2.31, "O": -1.45, "N": -1.34}, "charges_of_unlike_sites_e": {"C1": 0.0, "C2": -0.04, "C3": -0.61, "C4": -0.04, "C5": -0.01, "C6": 0.08, "C7": 0.93, "H1": 0.08, "H2": 0.08, "H3": 0.06, "H4": 0.11, "H5": 0.64, "H6": 0.64}, "mean_basin_volumes_Å3": {"C": 10.6, "H": 4.6, "B": 2.0, "O": 18.5, "N": 21.0}}, "ground_state": {"method": "r²SCAN+rVV10", "program": "our DFT code", "energy_above_hull_meV_per_atom": 244, "magnetic_order": "none"}, "notes_on_the_results": {"notes": ["The remaining notes are on the crystal's structure and ground state.", "Its volume ends 8% smaller than in the measured structure from which it began. The calculation leaves out thermal and zero-point expansion."]}, "run_times": {"this_property": ["Our DFT code, r²SCAN+rVV10 single point with Bader charges (68 atoms, 60 k-points): 59 s on 16 vCPUs (Intel Xeon)."]}}